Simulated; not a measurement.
{"molecule": "Ir(NH2)3", "what": "How triamidoiridium ionises, takes up an electron and breaks into ions, in the gas", "formula": "H6IrN3", "ligands": {"NH2": "amido"}, "about": "Each species is calculated as one molecule in vacuum, in its lowest form found. Molecules are chosen to fill series, and some have never been made.", "series": ["The ions of M(NH2)3, in the gas", "The ions of IrX3, in the gas", "The ions of IrF₃₋ₙ(NH2)ₙ, in the gas", "The ions of IrCl₃₋ₙ(NH2)ₙ, in the gas", "The ions of Ir(NH2)ₙ, in the gas", "Ions by the loss of NH2 from M(NH2)3, in the gas", "Ions by the loss of X from IrX3, in the gas", "Ions by the loss of NH2 from Ir(NH2)ₙ, in the gas"], "method": {"program": "PySCF 2.15.1, with density fitting. Our own code converges most of its orbitals, by direct minimisation, moves the atoms, and does some of its sums in a faster order.", "structures": "Relaxed in ωB97X-D3(BJ) and def2-TZVP (def2-SVP on C and H past 12 atoms), with core potentials beyond Kr, and with diffuse s and p functions for an anion. Differences of its forces gave the harmonic vibrations. Hirshfeld's charges and spins rest on spherical, spin-restricted Hartree–Fock atoms in their ground configurations, with fractional fillings.", "search": "A neutral's shapes, conformers and spins were searched with the learned potential OrbMol-v2, and then with DFT. Each ion was relaxed in its likely spins, first in def2-SVP, from the neutral's structure, from forms that the potential proposed and, with up to 8 atoms, from stretched and bent ones. It's the lowest form that any start reached, even if its bonds changed. Other isomers weren't searched for, and may lie lower.", "energies": "Differences of single points on those structures, with all electrons and scalar relativity (X2C), in x2c-TZVPPall with diffuse s, p and d functions (on H, x2c-TZVPall with a diffuse s). Each electronic state is the lowest found in ωB97X-D3(BJ), and the other methods start from it. Open shells are unrestricted, and so is a singlet where that was found to lower it. The main method is ωB97M-V, whose VV10 term is added after convergence, and B2GP-PLYP is a double hybrid. Each species has the spin that is lowest in ωB97M-V, unless all three other functionals put another lower. PBE0, and r²SCAN more so, tend to spread a hole or an extra electron too widely, which makes such ions too stable. An anion counts only if it holds its electron, in ωB97M-V and at its own structure, since the energy of one that doesn't depends on the basis.", "CCSD(T)": "On BHandHLYP's determinant of the same state, in x2c-QZVPPall with diffuse s to f functions (on H, x2c-TZVPPall with diffuse s and p). The empty orbitals are cut to the natural ones with fillings over about 10⁻⁴, and MP2 adds the rest. The valence is correlated, with the outer core of groups 1 to 12 and the filled d shell of groups 13 and 14. It isn't extrapolated to a complete basis.", "shared_terms": "Every method's value includes the same spin–orbit shift, from two-component X2C with Boettger's screening, in a split-valence basis, with 30% exact and 70% non-collinear Slater exchange, whose spin part is scaled where a transition metal's spin would otherwise change. In tests that scaling itself lowered a state by up to 0.14 eV (2% of an ionisation energy), and which states had it isn't recorded. The shift can also miss much of a degenerate level's lowering, which matters most in small radicals of heavy metals. Adiabatic values and thresholds are for 0 K, with the same unscaled zero-point energies. Vertical ones have none. An affinity is positive where the anion lies below the neutral.", "neutrals_whose_search_was_refined_in_PBE0-D3(BJ)_in_dft": ["NH2"]}, "checks_against_measurements": ["On 24 measured vertical ionisation energies of transition metals' compounds (d⁰ and d¹⁰ halides and oxides, metallocenes and two carbonyls), ωB97M-V is off by a mean of 0.22 eV (2.3%), which passes the limit of 5% that was set beforehand, as do its trends. It had no case like this one, so this counts as unchecked.", "On 23 measured adiabatic ionisation energies of transition metals' compounds (small oxides, carbonyls, Cp compounds and three monofluorides), ωB97M-V is off by a mean of 0.22 eV (2.9%), which passes the limit of 5% that was set beforehand, as do its trends. It had no case like this one, so this counts as unchecked.", "On 36 measured adiabatic electron affinities of transition metals' compounds (mostly oxides and carbonyls, with only two halides), ωB97M-V is off by a mean of 0.20 eV (9.8%), which passes the limit of 12% that was set beforehand, as do its trends. It had no case like this one, so this counts as unchecked.", "On 14 measured vertical detachment energies (two thirds of them of metal halides' closed-shell anions), ωB97M-V is off by a mean of 0.13 eV (2.7%), but that is too few to judge. It gave no value for 1 more. Its mean signed error is -2.0%, and its largest is 0.22 eV. Its differences between related molecules are 17% off, and 5 of the 5 that are clearly not zero have the right sign. The other methods' mean errors are PBE0-D3(BJ) 11.1% on 14, r²SCAN-D4 15.0% on 14, B2GP-PLYP-D3(BJ) 5.4% on 14, CCSD(T) 1.2% on 14.", "On 16 measured thresholds of dissociative ionisation (of halomethanes, three hydrides and three carbonyls), ωB97M-V is off by a mean of 0.25 eV (2.1%), which passes the limit of 3% that was set beforehand, as do its trends. It had no case like this one, so this counts as unchecked.", "Vertical affinities and the other thresholds have no check of their own."], "check_of_the_search": "120 of these molecules, of up to 25 atoms, were drawn at random and calculated again from other starts, with twice the search. Of 63 main-group ones, 59 kept their ionisation energies and adiabatic affinity within 0.05 eV (about 0.5% of an ionisation energy), and in 1 a value changed by over 0.2 eV or only one search found the ion. Of 57 with a transition metal, 54 kept their ionisation energies and adiabatic affinity within 0.05 eV (about 0.5% of an ionisation energy), and in none a value changed by over 0.2 eV or only one search found the ion.", "check_in_a_second_code": "Psi4 1.11 repeated ωB97M-V's single points for 56 small molecules drawn at random, from its own first guess and with no search for the electronic state. Of 99 adiabatic ionisation energies and affinities, 88 agree within 0.02 eV (about 0.2% of an ionisation energy, or 1% of an affinity), and 9 differ by over 0.1 eV. In 8 of those Psi4's total energies are the higher, as they would be if it stopped in a higher state. The median difference is 0.3 meV. ", "doubts": ["Some of these results are doubtful; see the notes after them."], "ionisation": {"vertical_ionisation_energy": {"eV": {"ωB97M-V": 7.64, "PBE0-D3(BJ)": 7.53, "r²SCAN-D4": 7.45, "B2GP-PLYP-D3(BJ)": 7.65, "CCSD(T)": 7.72}, "agreement": "They agree on its sign, and span 0.27 eV (4% of ωB97M-V's).", "of_which_eV": {"spin–orbit": -0.21}}, "adiabatic_ionisation_energy": {"eV": {"ωB97M-V": 7.66, "PBE0-D3(BJ)": 7.55, "r²SCAN-D4": 7.48, "B2GP-PLYP-D3(BJ)": 7.68, "CCSD(T)": 7.75}, "agreement": "They agree on its sign, and span 0.27 eV (4% of ωB97M-V's).", "of_which_eV": {"zero-point": 0.03, "spin–orbit": -0.21}}, "the_ion's_relaxation_from_the_neutral's_structure_in_ωB97M-V_eV": -0.01, "the_orbital_that_is_emptied_in_ωB97M-V": {"percent_on": {"Ir 5d": 71, "Ir 6s": 24, "N 2p": 4}, "rms_radius_Å": 1.3, "without_that_electron_it_is_a": "doublet"}}, "attachment": {"adiabatic_electron_affinity": {"eV": {"ωB97M-V": 0.0, "PBE0-D3(BJ)": -0.12, "r²SCAN-D4": -0.11, "B2GP-PLYP-D3(BJ)": -0.09, "CCSD(T)": 0.05}, "agreement": "They leave its sign open, as one is within 0.05 eV of zero, and span 0.17 eV.", "of_which_eV": {"zero-point": 0.13, "spin–orbit": 0.02}}, "anion's_vertical_detachment_energy": {"eV": {"ωB97M-V": 1.19, "PBE0-D3(BJ)": 1.13, "r²SCAN-D4": 1.07, "B2GP-PLYP-D3(BJ)": 1.15, "CCSD(T)": 1.2}, "agreement": "They agree on its sign, and span 0.13 eV (11% of ωB97M-V's).", "of_which_eV": {"spin–orbit": -0.07}}, "the_extra_electron's_orbital_in_the_relaxed_anion_in_ωB97M-V": {"percent_on": {"Ir 5d": 55, "N 2p": 21, "N 2s": 9, "Ir 6s": 8, "beyond the free atoms' filled and partly filled shells": 4}, "rms_radius_Å": 1.7, "without_that_electron_it_is_a": "singlet"}, "notes": ["At the neutral's structure, Ir(NH2)3⁻ isn't bound in these calculations, so no vertical affinity is given."]}, "breaking": {"a_threshold_is": "The least energy that an electron has to bring, for two parts at rest in their lowest forms. An ion can appear later than that, since no barrier or rate of breaking is calculated, and attachment happens only at the molecule's resonances, which aren't calculated either. A negative threshold means that the step gives out energy. To break a bond into neutrals or an ion pair, an electron usually has to excite the molecule first, which can take several eV more than the energy given. Only the breaks that are listed were calculated, and another, such as one within a ligand or the loss of H2 or HX, may need less.", "breaks": [{"parts": [{"species": "Ir(NH2)2", "name": "diamidoiridium", "spins": {"Ir(NH2)2": "doublet", "Ir(NH2)2⁺": "triplet", "Ir(NH2)2⁻": "singlet"}, "in_ωB97M-V_eV": {"adiabatic ionisation energy": 8.03, "adiabatic electron affinity": 1.08}}, {"species": "NH2", "name": "amino radical", "spins": {"NH2": "doublet", "NH2⁺": "triplet", "NH2⁻": "singlet"}, "in_ωB97M-V_eV": {"adiabatic ionisation energy": 11.11, "adiabatic electron affinity": 0.67}}], "thresholds": [{"bond dissociation energy at 0 K": "Ir(NH2)3 → Ir(NH2)2 + NH2", "eV": {"ωB97M-V": 3.32, "PBE0-D3(BJ)": 3.43, "r²SCAN-D4": 3.41, "B2GP-PLYP-D3(BJ)": 3.49, "CCSD(T)": 3.35}, "agreement": "They agree on its sign, and span 0.17 eV (5% of ωB97M-V's).", "of_which_eV": {"zero-point": -0.21, "spin–orbit": -0.33}}, {"dissociative ionisation": "e⁻ + Ir(NH2)3 → Ir(NH2)2⁺ + NH2 + 2 e⁻", "eV": {"ωB97M-V": 11.35, "PBE0-D3(BJ)": 11.33, "r²SCAN-D4": 11.28, "B2GP-PLYP-D3(BJ)": 11.47, "CCSD(T)": 11.44}, "agreement": "They agree on its sign, and span 0.19 eV (2% of ωB97M-V's).", "of_which_eV": {"zero-point": -0.2, "spin–orbit": -0.24}, "dissociation_energy_of_Ir(NH2)3⁺_into_these_in_ωB97M-V_eV": 3.69}, {"dissociative ionisation": "e⁻ + Ir(NH2)3 → Ir(NH2)2 + NH2⁺ + 2 e⁻", "eV": {"ωB97M-V": 14.43, "PBE0-D3(BJ)": 14.52, "r²SCAN-D4": 14.49, "B2GP-PLYP-D3(BJ)": 14.57, "CCSD(T)": 14.48}, "agreement": "They agree on its sign, and span 0.14 eV (1% of ωB97M-V's).", "of_which_eV": {"zero-point": -0.28, "spin–orbit": -0.33}, "dissociation_energy_of_Ir(NH2)3⁺_into_these_in_ωB97M-V_eV": 6.77}, {"dissociative attachment": "e⁻ + Ir(NH2)3 → Ir(NH2)2⁻ + NH2", "eV": {"ωB97M-V": 2.24, "PBE0-D3(BJ)": 2.36, "r²SCAN-D4": 2.37, "B2GP-PLYP-D3(BJ)": 2.36, "CCSD(T)": 2.07}, "agreement": "They agree on its sign, and span 0.30 eV (13% of ωB97M-V's).", "of_which_eV": {"zero-point": -0.29, "spin–orbit": -0.12}, "dissociation_energy_of_Ir(NH2)3⁻_into_these_in_ωB97M-V_eV": 2.24}, {"dissociative attachment": "e⁻ + Ir(NH2)3 → Ir(NH2)2 + NH2⁻", "eV": {"ωB97M-V": 2.65, "PBE0-D3(BJ)": 2.89, "r²SCAN-D4": 2.88, "B2GP-PLYP-D3(BJ)": 2.84, "CCSD(T)": 2.63}, "agreement": "They agree on its sign, and span 0.26 eV (10% of ωB97M-V's).", "of_which_eV": {"zero-point": -0.23, "spin–orbit": -0.33}, "dissociation_energy_of_Ir(NH2)3⁻_into_these_in_ωB97M-V_eV": 2.65}, {"ion pair": "e⁻ + Ir(NH2)3 → Ir(NH2)2⁺ + NH2⁻ + e⁻", "eV": {"ωB97M-V": 10.68, "PBE0-D3(BJ)": 10.79, "r²SCAN-D4": 10.75, "B2GP-PLYP-D3(BJ)": 10.83, "CCSD(T)": 10.72}, "agreement": "They agree on its sign, and span 0.15 eV (1% of ωB97M-V's).", "of_which_eV": {"zero-point": -0.22, "spin–orbit": -0.24}}]}], "notes": ["In ωB97M-V the lowest dissociative ionisation here is e⁻ + Ir(NH2)3 → Ir(NH2)2⁺ + NH2 + 2 e⁻, at 11.35 eV. It's the lowest in the other methods too.", "In ωB97M-V the lowest dissociative attachment here is e⁻ + Ir(NH2)3 → Ir(NH2)2⁻ + NH2, at 2.24 eV. It's the lowest in the other methods too."]}, "structures": [{"species": "Ir(NH2)3", "spin": "singlet", "spins_relaxed": ["singlet", "triplet", "quintet"], "starts_relaxed": {"by the learned potential": 54, "by DFT": 5}, "in_ωB97X-D3(BJ)": {"parts": [{"part": "Ir", "count": 1, "Hirshfeld_charge_e": 0.16}, {"part": "NH2", "count": 3, "distances_Å": {"Ir–N": 1.849}, "Hirshfeld_charge_e": -0.05}], "angles_degrees": {"N–Ir–N": [120]}, "zero_point_energy_eV": 2.172, "atoms_Å": "Ir 0.000 0.000 0.000; N 1.412 -0.189 -1.178; H 1.900 0.598 -1.582; H 1.765 -1.087 -1.477; N 0.319 0.096 1.818; H 0.479 0.967 2.304; H 0.349 -0.718 2.416; N -1.732 0.093 -0.640; H -2.179 0.962 -0.894; H -2.316 -0.721 -0.768"}}, {"species": "Ir(NH2)3⁺", "spin": "doublet", "⟨S²⟩_in_ωB97M-V": 0.75, "spins_relaxed": ["doublet", "quartet"], "starts_relaxed": {"by the learned potential": 36, "by DFT": 3}, "in_ωB97X-D3(BJ)": {"parts": [{"part": "Ir", "count": 1, "Hirshfeld_charge_e": 0.67, "Hirshfeld_spin": 0.96}, {"part": "NH2", "count": 3, "distances_Å": {"Ir–N": 1.844}, "Hirshfeld_charge_e": 0.11, "Hirshfeld_spin": 0.01}], "angles_degrees": {"N–Ir–N": [120]}, "zero_point_energy_eV": 2.203, "atoms_Å": "Ir 0.000 0.000 0.000; N 1.412 -0.188 -1.171; H 1.897 0.600 -1.584; H 1.774 -1.089 -1.461; N 0.313 0.090 1.815; H 0.481 0.960 2.305; H 0.333 -0.727 2.413; N -1.725 0.095 -0.644; H -2.179 0.969 -0.882; H -2.306 -0.721 -0.792"}}, {"species": "Ir(NH2)3⁻", "spin": "doublet", "⟨S²⟩_in_ωB97M-V": 0.75, "spins_relaxed": ["doublet", "quartet"], "starts_relaxed": {"by the learned potential": 32, "by DFT": 4}, "in_ωB97X-D3(BJ)": {"parts": [{"part": "Ir", "count": 1, "Hirshfeld_charge_e": -0.09, "Hirshfeld_spin": 0.74}, {"part": "NH2", "count": 2, "distances_Å": {"Ir–N": 1.965}, "Hirshfeld_charge_e": -0.31, "Hirshfeld_spin": 0.11}, {"part": "NH2", "count": 1, "distances_Å": {"Ir–N": 1.945}, "Hirshfeld_charge_e": -0.29, "Hirshfeld_spin": 0.04}], "angles_degrees": {"N–Ir–N": [95, 132, 133]}, "zero_point_energy_eV": 2.042, "atoms_Å": "Ir 0.000 0.000 0.000; N 1.244 -0.222 -1.505; H 1.320 0.597 -2.103; H 1.039 -1.022 -2.098; N 0.252 -0.019 1.928; H 0.196 -0.845 2.510; H 0.453 0.796 2.493; N -1.600 0.241 -1.113; H -1.567 1.068 -1.706; H -1.814 -0.557 -1.707"}}], "notes_on_the_results": {"doubts": ["The spin–orbit shift, which is only rough for a transition metal's ions, is 0.33 eV for e⁻ + Ir(NH2)3 → Ir(NH2)2 + NH2⁺ + 2 e⁻ (and over 0.3 eV for 2 more thresholds).", "The singlet of Ir(NH2)2⁺ lies too close to its triplet to be sure of its spin.", "In the reference determinant of CCSD(T), Ir(NH2)2⁻ is a mixture of spins (⟨S²⟩ is 0.29, against 0.00 for a pure singlet), which makes CCSD(T) and B2GP-PLYP-D3(BJ) less sure."]}, "run_times": ["search over shapes, conformers and spins, with the learned potential OrbMol-v2, 2 runs (7 to 10 atoms): 27 to 53 s each on 4 vCPUs (AMD EPYC).", "ωB97X-D3(BJ) relaxations of a neutral species, with its vibrations, and its single points in four functionals and with spin–orbit coupling, and its ions at that structure, its Hartree–Fock orbitals and its dipole in small fields, in PySCF, 3 runs (3 to 10 atoms): 36 to 968 s each on 4 vCPUs (AMD EPYC).", "CCSD(T) in a quadruple-zeta basis, in PySCF, 5 runs (10 atoms): 196 to 1,160 s each on 16 vCPUs (AMD EPYC, Intel Xeon).", "search over the ions' shapes, conformers and spins, with the learned potential OrbMol-v2, 3 runs (3 to 10 atoms): 16 to 77 s each on 4 vCPUs (AMD EPYC).", "ωB97X-D3(BJ) relaxations of a cation, with its vibrations, and its single points in four functionals and with spin–orbit coupling, in PySCF, 3 runs (3 to 10 atoms): 22 to 967 s each on 4 vCPUs (AMD EPYC).", "ωB97X-D3(BJ) relaxations of an anion, with its vibrations, and its single points in four functionals and with spin–orbit coupling, in PySCF, 3 runs (3 to 10 atoms): 26 to 1,882 s each on 4 vCPUs (AMD EPYC, Intel Xeon).", "CCSD(T) in a quadruple-zeta basis, in PySCF, 6 runs (7 atoms): 173 to 811 s each on 8 vCPUs (AMD EPYC, Intel Xeon).", "CCSD(T) in a quadruple-zeta basis, in PySCF, 3 runs (3 atoms): 9 to 10 s each on 4 vCPUs (AMD EPYC)."]}